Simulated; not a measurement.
{"material": "amorphous TiO₂ on GaN", "family": "amorphous insulators on GaN and silicon carbide", "design": {"channel": "GaN", "host": "Ti", "guest": null, "share": 0.4, "nitrogen": 0}, "what": "one periodic stack of amorphous TiO₂ and GaN(0001), with two interfaces", "formula": "Ga120Ti36H18N120O81", "method": "Quenched from the melt with the learned potential PET-MAD, and partly relaxed in r²SCAN with the channel's inner planes held. The barriers use this stack's line-up, HSE06 edges for the channel, and dielectric-dependent PBE0 edges for the vibrating glass. The channel is two mirrored halves, whose backs are capped with hydrogen and face each other across a gap.", "check_against_measurements": {"summary": "Barriers for holes were compared with 18 photoemission values from three groups, mostly of simple oxides on GaN. A change of insulator within one group's values was 0.63 eV off, against 1.03 eV for predicting no change, but among the metal oxides alone it was hardly better than predicting no change. Barriers for electrons failed the same check (1.6 eV off, no better than no change), and oxynitrides, the interface's own dipole and the other properties are unchecked.", "properties": {"barrier for holes": {"bar": "missed, with an error in a change of 0.63 eV, where 0.5 was allowed and predicting no change gives 1.03", "least_change_taken_as_resolved": "0.65 eV"}}, "failed": {"barrier for electrons": "an error in a change of 1.63 eV, against a bar of 0.50 and 1.60 for predicting no change"}}, "caveats": ["The hybrid's gaps of these glasses can miss those of real films by about 2 eV either way. Silica's is 9.9 eV against a measured 8.9 (Afanas'ev and Stesmans, 2000), and MgO's barriers on GaN are 2.3 eV for holes and 0.1 for electrons, against a measured 1.2 and 2.8 (Supardan and colleagues, 2019)."], "caution": "Some of these results are doubtful; see the notes after them.", "against_photoemission": "In this design's mean, the insulator's conduction edge over the channel's valence edge is 0.48 eV above one group's measured value, and the barrier for holes is 0.53 eV above one group's measured value.", "quench_ps": 13.8, "barriers_ev": {"electrons": 0.489, "holes": 1.019}, "r2scan_gap_at_one_k_point_ev": 2.363, "largest_force_left_ev_angstrom": 0.069, "structure_from_learned_potential": {"lattice_angstrom": [[9.567, 5.524, 0.0], [-9.567, 5.524, 0.0], [0.0, 0.0, 45.89]], "sites_fractional": [["Ga", 0.0006, 0.5046, 0.612], ["Ga", 0.1721, 0.8356, 0.6111], ["Ga", 0.0026, 0.0055, 0.6111], ["Ga", 0.1699, 0.3386, 0.6097], ["Ga", 0.3337, 0.6676, 0.6117], ["Ga", 0.3328, 0.1654, 0.6108], ["Ga", 0.5001, 0.5031, 0.6105], ["Ga", 0.6683, 0.834, 0.6119], ["Ga", 0.5023, 0.0051, 0.6111], ["Ga", 0.6711, 0.3368, 0.6112], ["Ga", 0.8321, 0.6667, 0.6108], ["Ga", 0.8363, 0.1705, 0.6131], ["N", 0.1679, 0.6673, 0.5971], ["N", 0.3354, 0.0014, 0.596], ["N", 0.1695, 0.1709, 0.5967], ["N", 0.3349, 0.5034, 0.5963], ["N", 0.5011, 0.8355, 0.5987], ["N", 0.5014, 0.3345, 0.5985], ["N", 0.6676, 0.6685, 0.5964], ["N", 0.8334, 0.0025, 0.5979], ["N", 0.6711, 0.1695, 0.5974], ["N", 0.8354, 0.5031, 0.5966], ["N", 0.0022, 0.8362, 0.5991], ["N", 0.0007, 0.3375, 0.5979], ["Ga", 0.1668, 0.6664, 0.555], ["Ga", 0.3337, 0.9999, 0.5544], ["Ga", 0.1672, 0.1671, 0.5546], ["Ga", 0.3337, 0.5007, 0.5544], ["Ga", 0.5002, 0.8335, 0.5555], ["Ga", 0.5002, 0.3332, 0.5553], ["Ga", 0.6668, 0.667, 0.5546], ["Ga", 0.8329, 0.0005, 0.5553], ["Ga", 0.6677, 0.167, 0.5551], ["Ga", 0.8338, 0.5003, 0.5547], ["Ga", 0.0004, 0.8336, 0.5554], ["Ga", 0.9994, 0.3339, 0.5552], ["N", 0.0, 0.5, 0.5409], ["N", 0.1667, 0.8333, 0.5409], ["N", 0.0, 0.0, 0.5409], ["N", 0.1667, 0.3333, 0.5409], ["N", 0.3333, 0.6667, 0.5409], ["N", 0.3333, 0.1667, 0.5409], ["N", 0.5, 0.5, 0.5409], ["N", 0.6667, 0.8333, 0.5409], ["N", 0.5, 0.0, 0.5409], ["N", 0.6667, 0.3333, 0.5409], ["N", 0.8333, 0.6667, 0.5409], ["N", 0.8333, 0.1667, 0.5409], ["Ga", 0.0, 0.5, 0.4982], ["Ga", 0.1667, 0.8333, 0.4982], ["Ga", 0.0, 0.0, 0.4982], ["Ga", 0.1667, 0.3333, 0.4982], ["Ga", 0.3333, 0.6667, 0.4982], ["Ga", 0.3333, 0.1667, 0.4982], ["Ga", 0.5, 0.5, 0.4982], ["Ga", 0.6667, 0.8333, 0.4982], ["Ga", 0.5, 0.0, 0.4982], ["Ga", 0.6667, 0.3333, 0.4982], ["Ga", 0.8333, 0.6667, 0.4982], ["Ga", 0.8333, 0.1667, 0.4982], ["N", 0.1667, 0.6667, 0.4843], ["N", 0.3333, 1.0, 0.4843], ["N", 0.1667, 0.1667, 0.4843], ["N", 0.3333, 0.5, 0.4843], ["N", 0.5, 0.8333, 0.4843], ["N", 0.5, 0.3333, 0.4843], ["N", 0.6667, 0.6667, 0.4843], ["N", 0.8333, 1.0, 0.4843], ["N", 0.6667, 0.1667, 0.4843], ["N", 0.8333, 0.5, 0.4843], ["N", 0.0, 0.8333, 0.4843], ["N", 1.0, 0.3333, 0.4843], ["Ga", 0.1667, 0.6667, 0.4416], ["Ga", 0.3333, 1.0, 0.4416], ["Ga", 0.1667, 0.1667, 0.4416], ["Ga", 0.3333, 0.5, 0.4416], ["Ga", 0.5, 0.8333, 0.4416], ["Ga", 0.5, 0.3333, 0.4416], ["Ga", 0.6667, 0.6667, 0.4416], ["Ga", 0.8333, 1.0, 0.4416], ["Ga", 0.6667, 0.1667, 0.4416], ["Ga", 0.8333, 0.5, 0.4416], ["Ga", 0.0, 0.8333, 0.4416], ["Ga", 1.0, 0.3333, 0.4416], ["N", 0.0, 0.5, 0.4277], ["N", 0.1667, 0.8333, 0.4277], ["N", 0.0, 0.0, 0.4277], ["N", 0.1667, 0.3333, 0.4277], ["N", 0.3333, 0.6667, 0.4277], ["N", 0.3333, 0.1667, 0.4277], ["N", 0.5, 0.5, 0.4277], ["N", 0.6667, 0.8333, 0.4277], ["N", 0.5, 0.0, 0.4277], ["N", 0.6667, 0.3333, 0.4277], ["N", 0.8333, 0.6667, 0.4277], ["N", 0.8333, 0.1667, 0.4277], ["Ga", 0.0, 0.5, 0.385], ["Ga", 0.1667, 0.8333, 0.385], ["Ga", 0.0, 0.0, 0.385], ["Ga", 0.1667, 0.3333, 0.385], ["Ga", 0.3333, 0.6667, 0.385], ["Ga", 0.3333, 0.1667, 0.385], ["Ga", 0.5, 0.5, 0.385], ["Ga", 0.6667, 0.8333, 0.385], ["Ga", 0.5, 0.0, 0.385], ["Ga", 0.6667, 0.3333, 0.385], ["Ga", 0.8333, 0.6667, 0.385], ["Ga", 0.8333, 0.1667, 0.385], ["N", 0.1667, 0.6667, 0.3711], ["N", 0.3333, 1.0, 0.3711], ["N", 0.1667, 0.1667, 0.3711], ["N", 0.3333, 0.5, 0.3711], ["N", 0.5, 0.8333, 0.3711], ["N", 0.5, 0.3333, 0.3711], ["N", 0.6667, 0.6667, 0.3711], ["N", 0.8333, 1.0, 0.3711], ["N", 0.6667, 0.1667, 0.3711], ["N", 0.8333, 0.5, 0.3711], ["N", 0.0, 0.8333, 0.3711], ["N", 1.0, 0.3333, 0.3711], ["H", 0.3333, 1.0, 0.3488], ["H", 0.1667, 0.1667, 0.3488], ["H", 0.3333, 0.5, 0.3488], ["H", 0.5, 0.8333, 0.3488], ["H", 0.6667, 0.6667, 0.3488], ["H", 0.6667, 0.1667, 0.3488], ["H", 0.8333, 0.5, 0.3488], ["H", 0.0, 0.8333, 0.3488], ["H", 1.0, 0.3333, 0.3488], ["Ga", 0.9952, 0.5015, 0.0009], ["Ga", 0.1631, 0.837, 0.0005], ["Ga", 0.9944, 0.001, 0.9994], ["Ga", 0.1605, 0.3347, 0.9988], ["Ga", 0.3269, 0.6634, 0.0007], ["Ga", 0.3317, 0.1709, 0.0017], ["Ga", 0.4976, 0.502, 0.0013], ["Ga", 0.6587, 0.8303, 0.998], ["Ga", 0.4968, 0.0003, 0.0014], ["Ga", 0.6612, 0.3323, 0.0022], ["Ga", 0.8272, 0.6699, 0.9988], ["Ga", 0.8288, 0.1681, 1.0], ["N", 0.1622, 0.6689, 0.0136], ["N", 0.3319, 0.003, 0.0146], ["N", 0.1617, 0.1692, 0.0138], ["N", 0.3284, 0.4978, 0.0139], ["N", 0.4947, 0.8312, 0.014], ["N", 0.4965, 0.3361, 0.0153], ["N", 0.6628, 0.6688, 0.0144], ["N", 0.8258, 0.9983, 0.0123], ["N", 0.6638, 0.1663, 0.0151], ["N", 0.8282, 0.5033, 0.0133], ["N", 0.9935, 0.8333, 0.0138], ["N", 0.9955, 0.334, 0.0143], ["Ga", 0.1663, 0.6672, 0.0565], ["Ga", 0.3334, 0.0004, 0.0569], ["Ga", 0.1656, 0.1672, 0.0563], ["Ga", 0.3324, 0.4992, 0.0565], ["Ga", 0.4999, 0.8328, 0.0564], ["Ga", 0.4995, 0.3338, 0.0573], ["Ga", 0.6666, 0.6674, 0.0565], ["Ga", 0.8319, 0.9993, 0.0557], ["Ga", 0.6667, 0.1664, 0.0571], ["Ga", 0.8329, 0.5012, 0.0564], ["Ga", 0.9987, 0.8333, 0.0562], ["Ga", 0.9997, 0.3331, 0.0565], ["N", 0.0, 0.5, 0.0705], ["N", 0.1667, 0.8333, 0.0705], ["N", 0.0, 0.0, 0.0705], ["N", 0.1667, 0.3333, 0.0705], ["N", 0.3333, 0.6667, 0.0705], ["N", 0.3333, 0.1667, 0.0705], ["N", 0.5, 0.5, 0.0705], ["N", 0.6667, 0.8333, 0.0705], ["N", 0.5, 0.0, 0.0705], ["N", 0.6667, 0.3333, 0.0705], ["N", 0.8333, 0.6667, 0.0705], ["N", 0.8333, 0.1667, 0.0705], ["Ga", 0.0, 0.5, 0.1132], ["Ga", 0.1667, 0.8333, 0.1132], ["Ga", 0.0, 0.0, 0.1132], ["Ga", 0.1667, 0.3333, 0.1132], ["Ga", 0.3333, 0.6667, 0.1132], ["Ga", 0.3333, 0.1667, 0.1132], ["Ga", 0.5, 0.5, 0.1132], ["Ga", 0.6667, 0.8333, 0.1132], ["Ga", 0.5, 0.0, 0.1132], ["Ga", 0.6667, 0.3333, 0.1132], ["Ga", 0.8333, 0.6667, 0.1132], ["Ga", 0.8333, 0.1667, 0.1132], ["N", 0.1667, 0.6667, 0.1271], ["N", 0.3333, 1.0, 0.1271], ["N", 0.1667, 0.1667, 0.1271], ["N", 0.3333, 0.5, 0.1271], ["N", 0.5, 0.8333, 0.1271], ["N", 0.5, 0.3333, 0.1271], ["N", 0.6667, 0.6667, 0.1271], ["N", 0.8333, 1.0, 0.1271], ["N", 0.6667, 0.1667, 0.1271], ["N", 0.8333, 0.5, 0.1271], ["N", 0.0, 0.8333, 0.1271], ["N", 1.0, 0.3333, 0.1271], ["Ga", 0.1667, 0.6667, 0.1698], ["Ga", 0.3333, 1.0, 0.1698], ["Ga", 0.1667, 0.1667, 0.1698], ["Ga", 0.3333, 0.5, 0.1698], ["Ga", 0.5, 0.8333, 0.1698], ["Ga", 0.5, 0.3333, 0.1698], ["Ga", 0.6667, 0.6667, 0.1698], ["Ga", 0.8333, 1.0, 0.1698], ["Ga", 0.6667, 0.1667, 0.1698], ["Ga", 0.8333, 0.5, 0.1698], ["Ga", 0.0, 0.8333, 0.1698], ["Ga", 1.0, 0.3333, 0.1698], ["N", 0.0, 0.5, 0.1837], ["N", 0.1667, 0.8333, 0.1837], ["N", 0.0, 0.0, 0.1837], ["N", 0.1667, 0.3333, 0.1837], ["N", 0.3333, 0.6667, 0.1837], ["N", 0.3333, 0.1667, 0.1837], ["N", 0.5, 0.5, 0.1837], ["N", 0.6667, 0.8333, 0.1837], ["N", 0.5, 0.0, 0.1837], ["N", 0.6667, 0.3333, 0.1837], ["N", 0.8333, 0.6667, 0.1837], ["N", 0.8333, 0.1667, 0.1837], ["Ga", 0.0, 0.5, 0.2264], ["Ga", 0.1667, 0.8333, 0.2264], ["Ga", 0.0, 0.0, 0.2264], ["Ga", 0.1667, 0.3333, 0.2264], ["Ga", 0.3333, 0.6667, 0.2264], ["Ga", 0.3333, 0.1667, 0.2264], ["Ga", 0.5, 0.5, 0.2264], ["Ga", 0.6667, 0.8333, 0.2264], ["Ga", 0.5, 0.0, 0.2264], ["Ga", 0.6667, 0.3333, 0.2264], ["Ga", 0.8333, 0.6667, 0.2264], ["Ga", 0.8333, 0.1667, 0.2264], ["N", 0.1667, 0.6667, 0.2403], ["N", 0.3333, 1.0, 0.2403], ["N", 0.1667, 0.1667, 0.2403], ["N", 0.3333, 0.5, 0.2403], ["N", 0.5, 0.8333, 0.2403], ["N", 0.5, 0.3333, 0.2403], ["N", 0.6667, 0.6667, 0.2403], ["N", 0.8333, 1.0, 0.2403], ["N", 0.6667, 0.1667, 0.2403], ["N", 0.8333, 0.5, 0.2403], ["N", 0.0, 0.8333, 0.2403], ["N", 1.0, 0.3333, 0.2403], ["H", 0.3333, 1.0, 0.2626], ["H", 0.1667, 0.1667, 0.2626], ["H", 0.3333, 0.5, 0.2626], ["H", 0.5, 0.8333, 0.2626], ["H", 0.6667, 0.6667, 0.2626], ["H", 0.6667, 0.1667, 0.2626], ["H", 0.8333, 0.5, 0.2626], ["H", 0.0, 0.8333, 0.2626], ["H", 1.0, 0.3333, 0.2626], ["O", 0.6155, 0.2917, 0.9634], ["Ti", 0.677, 0.1865, 0.6773], ["Ti", 0.2641, 0.1271, 0.798], ["O", 0.6907, 0.7388, 0.8924], ["Ti", 0.0202, 0.1855, 0.6705], ["O", 0.2682, 0.8228, 0.7013], ["O", 0.4894, 0.0484, 0.7493], ["O", 0.1245, 0.4522, 0.9099], ["O", 0.791, 0.3163, 0.9178], ["O", 0.9139, 0.2199, 0.8806], ["O", 0.6764, 0.8095, 0.6515], ["Ti", 0.4201, 0.1445, 0.7309], ["O", 0.6504, 0.7639, 0.8185], ["O", 0.2257, 0.3727, 0.8627], ["Ti", 0.0411, 0.2555, 0.7926], ["Ti", 0.6525, 0.6578, 0.9377], ["Ti", 0.6073, 0.851, 0.8846], ["O", 0.3108, 0.6419, 0.652], ["O", 0.389, 0.0221, 0.8633], ["Ti", 0.1225, 0.8264, 0.7253], ["O", 0.852, 0.0831, 0.805], ["O", 0.8262, 0.195, 0.9598], ["O", 0.8691, 0.7129, 0.8289], ["O", 0.6644, 0.1498, 0.8355], ["O", 0.6362, 0.4771, 0.9173], ["Ti", 0.3429, 0.0103, 0.6715], ["O", 0.6991, 0.5254, 0.6979], ["O", 0.5143, 0.9934, 0.9611], ["O", 0.599, 0.9609, 0.9121], ["O", 0.3173, 0.8329, 0.9154], ["O", 0.7949, 0.6816, 0.9587], ["Ti", 0.8279, 0.7777, 0.7448], ["O", 0.9889, 0.3014, 0.8307], ["Ti", 0.3492, 0.4008, 0.8361], ["O", 0.7397, 0.7778, 0.7046], ["O", 0.9496, 0.7135, 0.7562], ["O", 0.4608, 0.5478, 0.7022], ["O", 0.6062, 0.3136, 0.8651], ["O", 0.0132, 0.0501, 0.6501], ["O", 0.0102, 0.6605, 0.6998], ["Ti", 0.2527, 0.9081, 0.8889], ["O", 0.4652, 0.7853, 0.8567], ["Ti", 0.113, 0.1206, 0.7283], ["Ti", 0.9731, 0.6227, 0.8514], ["Ti", 0.3952, 0.9259, 0.7786], ["O", 0.5051, 0.3293, 0.7394], ["O", 0.3999, 0.2554, 0.827], ["O", 0.9791, 0.4908, 0.9605], ["Ti", 0.5685, 0.5002, 0.7251], ["O", 0.0161, 0.0198, 0.9596], ["O", 0.6235, 0.7915, 0.9579], ["O", 0.7076, 0.3439, 0.6506], ["Ti", 0.4443, 0.8154, 0.9373], ["O", 0.6549, 0.0285, 0.6969], ["O", 0.5386, 0.5257, 0.8491], ["Ti", 0.3051, 0.4967, 0.6759], ["O", 0.8548, 0.1865, 0.654], ["O", 0.1208, 0.9558, 0.8068], ["O", 0.7475, 0.9637, 0.86], ["O", 0.2137, 0.8373, 0.6502], ["Ti", 0.4666, 0.7385, 0.82], ["O", 0.7401, 0.9174, 0.7491], ["Ti", 0.9839, 0.7812, 0.7962], ["Ti", 0.707, 0.6689, 0.8547], ["O", 0.1441, 0.3658, 0.959], ["O", 0.024, 0.6352, 0.809], ["O", 0.3435, 0.546, 0.8153], ["O", 0.1022, 0.7734, 0.8694], ["O", 0.6598, 0.622, 0.7539], ["O", 0.9992, 0.5416, 0.6519], ["O", 0.4446, 0.669, 0.9141], ["Ti", 0.1669, 0.6705, 0.6777], ["O", 0.866, 0.851, 0.7829], ["O", 0.5104, 0.0399, 0.6506], ["O", 0.1705, 0.3492, 0.6504], ["O", 0.2501, 0.0318, 0.709], ["O", 0.094, 0.4322, 0.7819], ["O", 0.5525, 0.8948, 0.7909], ["Ti", 0.157, 0.5749, 0.8089], ["O", 0.3097, 0.1211, 0.6499], ["O", 0.7942, 0.6339, 0.6504], ["O", 0.8041, 0.3434, 0.6981], ["O", 0.5081, 0.1939, 0.9168], ["Ti", 0.1661, 0.0208, 0.9452], ["O", 0.1692, 0.8779, 0.9619], ["Ti", 0.2878, 0.4932, 0.9306], ["O", 0.3251, 0.1834, 0.961], ["Ti", 0.6554, 0.6558, 0.6698], ["O", 0.1362, 0.5661, 0.848], ["O", 0.5074, 0.162, 0.6951], ["O", 0.2236, 0.8496, 0.7586], ["Ti", 0.7332, 0.913, 0.7905], ["O", 0.3236, 0.6546, 0.9603], ["Ti", 0.818, 0.141, 0.8455], ["Ti", 0.5047, 0.1628, 0.841], ["O", 0.4005, 0.0579, 0.8029], ["O", 0.1824, 0.0064, 0.906], ["O", 0.1799, 0.2516, 0.7], ["Ti", 0.475, 0.3321, 0.935], ["O", 0.8048, 0.594, 0.8739], ["O", 0.3445, 0.3706, 0.9185], ["O", 0.0397, 0.1718, 0.7579], ["O", 0.3082, 0.7489, 0.8019], ["Ti", 0.7502, 0.9509, 0.71], ["Ti", 0.7331, 0.413, 0.8912], ["Ti", 0.6295, 0.1673, 0.9386], ["O", 0.9292, 0.0866, 0.7051], ["Ti", 0.0585, 0.3862, 0.8692], ["O", 0.1994, 0.2586, 0.8069], ["Ti", 0.9649, 0.3538, 0.9399], ["Ti", 0.8388, 0.498, 0.6776], ["O", 0.4882, 0.5229, 0.6501], ["O", 0.1921, 0.5325, 0.697], ["O", 0.2643, 0.1397, 0.7583], ["O", 0.5054, 0.5014, 0.9604], ["O", 0.0089, 0.9177, 0.7259], ["O", 0.9081, 0.451, 0.8708]]}, "structure_after_r2scan": {"lattice_angstrom": [[9.567, 5.524, 0.0], [-9.567, 5.524, 0.0], [0.0, 0.0, 45.89]], "sites_fractional": [["Ga", 0.0016, 0.5032, 0.6119], ["Ga", 0.1733, 0.8337, 0.6113], ["Ga", 0.0032, 0.0036, 0.6106], ["Ga", 0.1704, 0.3369, 0.6092], ["Ga", 0.3345, 0.6655, 0.612], ["Ga", 0.3335, 0.1638, 0.6109], ["Ga", 0.501, 0.5017, 0.6106], ["Ga", 0.6693, 0.832, 0.6119], ["Ga", 0.5033, 0.0034, 0.611], ["Ga", 0.672, 0.3352, 0.6113], ["Ga", 0.8325, 0.6648, 0.6111], ["Ga", 0.8369, 0.1687, 0.6127], ["N", 0.1692, 0.6661, 0.5972], ["N", 0.3362, 1.0, 0.5962], ["N", 0.1705, 0.1694, 0.5966], ["N", 0.336, 0.5022, 0.5964], ["N", 0.5019, 0.8337, 0.5988], ["N", 0.5022, 0.3331, 0.5986], ["N", 0.6684, 0.6667, 0.5964], ["N", 0.834, 0.0008, 0.5978], ["N", 0.6718, 0.1683, 0.5974], ["N", 0.8362, 0.5017, 0.5968], ["N", 0.0031, 0.8342, 0.5992], ["N", 0.0012, 0.336, 0.5978], ["Ga", 0.1669, 0.6663, 0.555], ["Ga", 0.3338, 0.9998, 0.5545], ["Ga", 0.1675, 0.1671, 0.5545], ["Ga", 0.3338, 0.5008, 0.5544], ["Ga", 0.5001, 0.8332, 0.5555], ["Ga", 0.5004, 0.3333, 0.5553], ["Ga", 0.667, 0.6669, 0.5546], ["Ga", 0.8329, 0.0003, 0.5552], ["Ga", 0.6677, 0.1669, 0.5551], ["Ga", 0.8339, 0.5003, 0.5548], ["Ga", 0.0005, 0.8332, 0.5555], ["Ga", 0.9994, 0.3338, 0.5551], ["N", 0.0, 0.5, 0.5409], ["N", 0.1667, 0.8333, 0.5409], ["N", 0.0, 0.0, 0.5409], ["N", 0.1667, 0.3333, 0.5409], ["N", 0.3333, 0.6667, 0.5409], ["N", 0.3333, 0.1667, 0.5409], ["N", 0.5, 0.5, 0.5409], ["N", 0.6667, 0.8333, 0.5409], ["N", 0.5, 0.0, 0.5409], ["N", 0.6667, 0.3333, 0.5409], ["N", 0.8333, 0.6667, 0.5409], ["N", 0.8333, 0.1667, 0.5409], ["Ga", 0.0, 0.5, 0.4982], ["Ga", 0.1667, 0.8333, 0.4982], ["Ga", 0.0, 0.0, 0.4982], ["Ga", 0.1667, 0.3333, 0.4982], ["Ga", 0.3333, 0.6667, 0.4982], ["Ga", 0.3333, 0.1667, 0.4982], ["Ga", 0.5, 0.5, 0.4982], ["Ga", 0.6667, 0.8333, 0.4982], ["Ga", 0.5, 0.0, 0.4982], ["Ga", 0.6667, 0.3333, 0.4982], ["Ga", 0.8333, 0.6667, 0.4982], ["Ga", 0.8333, 0.1667, 0.4982], ["N", 0.1667, 0.6667, 0.4843], ["N", 0.3333, 1.0, 0.4843], ["N", 0.1667, 0.1667, 0.4843], ["N", 0.3333, 0.5, 0.4843], ["N", 0.5, 0.8333, 0.4843], ["N", 0.5, 0.3333, 0.4843], ["N", 0.6667, 0.6667, 0.4843], ["N", 0.8333, 1.0, 0.4843], ["N", 0.6667, 0.1667, 0.4843], ["N", 0.8333, 0.5, 0.4843], ["N", 0.0, 0.8333, 0.4843], ["N", 1.0, 0.3333, 0.4843], ["Ga", 0.1667, 0.6667, 0.4416], ["Ga", 0.3333, 1.0, 0.4416], ["Ga", 0.1667, 0.1667, 0.4416], ["Ga", 0.3333, 0.5, 0.4416], ["Ga", 0.5, 0.8333, 0.4416], ["Ga", 0.5, 0.3333, 0.4416], ["Ga", 0.6667, 0.6667, 0.4416], ["Ga", 0.8333, 1.0, 0.4416], ["Ga", 0.6667, 0.1667, 0.4416], ["Ga", 0.8333, 0.5, 0.4416], ["Ga", 0.0, 0.8333, 0.4416], ["Ga", 1.0, 0.3333, 0.4416], ["N", 0.0, 0.5, 0.4277], ["N", 0.1667, 0.8333, 0.4277], ["N", 0.0, 0.0, 0.4277], ["N", 0.1667, 0.3333, 0.4277], ["N", 0.3333, 0.6667, 0.4277], ["N", 0.3333, 0.1667, 0.4277], ["N", 0.5, 0.5, 0.4277], ["N", 0.6667, 0.8333, 0.4277], ["N", 0.5, 0.0, 0.4277], ["N", 0.6667, 0.3333, 0.4277], ["N", 0.8333, 0.6667, 0.4277], ["N", 0.8333, 0.1667, 0.4277], ["Ga", 0.0, 0.5, 0.385], ["Ga", 0.1667, 0.8333, 0.385], ["Ga", 0.0, 0.0, 0.385], ["Ga", 0.1667, 0.3333, 0.385], ["Ga", 0.3333, 0.6667, 0.385], ["Ga", 0.3333, 0.1667, 0.385], ["Ga", 0.5, 0.5, 0.385], ["Ga", 0.6667, 0.8333, 0.385], ["Ga", 0.5, 0.0, 0.385], ["Ga", 0.6667, 0.3333, 0.385], ["Ga", 0.8333, 0.6667, 0.385], ["Ga", 0.8333, 0.1667, 0.385], ["N", 0.1667, 0.6667, 0.3711], ["N", 0.3333, 1.0, 0.3711], ["N", 0.1667, 0.1667, 0.3711], ["N", 0.3333, 0.5, 0.3711], ["N", 0.5, 0.8333, 0.3711], ["N", 0.5, 0.3333, 0.3711], ["N", 0.6667, 0.6667, 0.3711], ["N", 0.8333, 1.0, 0.3711], ["N", 0.6667, 0.1667, 0.3711], ["N", 0.8333, 0.5, 0.3711], ["N", 0.0, 0.8333, 0.3711], ["N", 1.0, 0.3333, 0.3711], ["H", 0.3333, 1.0, 0.3488], ["H", 0.1667, 0.1667, 0.3488], ["H", 0.3333, 0.5, 0.3488], ["H", 0.5, 0.8333, 0.3488], ["H", 0.6667, 0.6667, 0.3488], ["H", 0.6667, 0.1667, 0.3488], ["H", 0.8333, 0.5, 0.3488], ["H", 0.0, 0.8333, 0.3488], ["H", 1.0, 0.3333, 0.3488], ["Ga", 0.9976, 0.5007, 0.0011], ["Ga", 0.1659, 0.8344, 0.0005], ["Ga", 0.9991, 0.9997, 0.9985], ["Ga", 0.1626, 0.3339, 0.9994], ["Ga", 0.33, 0.6628, 0.999], ["Ga", 0.3333, 0.1678, 0.0018], ["Ga", 0.4987, 0.4991, 0.0027], ["Ga", 0.6611, 0.8286, 0.998], ["Ga", 0.5001, 0.9975, 0.9996], ["Ga", 0.6633, 0.331, 0.0026], ["Ga", 0.8294, 0.668, 0.9996], ["Ga", 0.8316, 0.1672, 0.0001], ["N", 0.1657, 0.667, 0.0135], ["N", 0.3356, 0.0009, 0.0142], ["N", 0.1643, 0.1681, 0.0138], ["N", 0.3303, 0.4978, 0.0141], ["N", 0.4967, 0.8299, 0.0134], ["N", 0.4982, 0.333, 0.0156], ["N", 0.6644, 0.6672, 0.0148], ["N", 0.8298, 0.9973, 0.0119], ["N", 0.6651, 0.1642, 0.0147], ["N", 0.8304, 0.5013, 0.0136], ["N", 0.9969, 0.8323, 0.0137], ["N", 0.9974, 0.3333, 0.0146], ["Ga", 0.1672, 0.6671, 0.0563], ["Ga", 0.3343, 0.0001, 0.0566], ["Ga", 0.1659, 0.1671, 0.0563], ["Ga", 0.3324, 0.4997, 0.0565], ["Ga", 0.4998, 0.8328, 0.056], ["Ga", 0.4995, 0.3332, 0.0575], ["Ga", 0.6669, 0.6676, 0.0568], ["Ga", 0.8327, 0.9992, 0.0555], ["Ga", 0.6663, 0.1656, 0.0569], ["Ga", 0.8332, 0.5009, 0.0565], ["Ga", 0.9994, 0.8333, 0.0562], ["Ga", 0.9998, 0.3331, 0.0567], ["N", 0.0, 0.5, 0.0705], ["N", 0.1667, 0.8333, 0.0705], ["N", 0.0, 0.0, 0.0705], ["N", 0.1667, 0.3333, 0.0705], ["N", 0.3333, 0.6667, 0.0705], ["N", 0.3333, 0.1667, 0.0705], ["N", 0.5, 0.5, 0.0705], ["N", 0.6667, 0.8333, 0.0705], ["N", 0.5, 0.0, 0.0705], ["N", 0.6667, 0.3333, 0.0705], ["N", 0.8333, 0.6667, 0.0705], ["N", 0.8333, 0.1667, 0.0705], ["Ga", 0.0, 0.5, 0.1132], ["Ga", 0.1667, 0.8333, 0.1132], ["Ga", 0.0, 0.0, 0.1132], ["Ga", 0.1667, 0.3333, 0.1132], ["Ga", 0.3333, 0.6667, 0.1132], ["Ga", 0.3333, 0.1667, 0.1132], ["Ga", 0.5, 0.5, 0.1132], ["Ga", 0.6667, 0.8333, 0.1132], ["Ga", 0.5, 0.0, 0.1132], ["Ga", 0.6667, 0.3333, 0.1132], ["Ga", 0.8333, 0.6667, 0.1132], ["Ga", 0.8333, 0.1667, 0.1132], ["N", 0.1667, 0.6667, 0.1271], ["N", 0.3333, 1.0, 0.1271], ["N", 0.1667, 0.1667, 0.1271], ["N", 0.3333, 0.5, 0.1271], ["N", 0.5, 0.8333, 0.1271], ["N", 0.5, 0.3333, 0.1271], ["N", 0.6667, 0.6667, 0.1271], ["N", 0.8333, 1.0, 0.1271], ["N", 0.6667, 0.1667, 0.1271], ["N", 0.8333, 0.5, 0.1271], ["N", 0.0, 0.8333, 0.1271], ["N", 1.0, 0.3333, 0.1271], ["Ga", 0.1667, 0.6667, 0.1698], ["Ga", 0.3333, 1.0, 0.1698], ["Ga", 0.1667, 0.1667, 0.1698], ["Ga", 0.3333, 0.5, 0.1698], ["Ga", 0.5, 0.8333, 0.1698], ["Ga", 0.5, 0.3333, 0.1698], ["Ga", 0.6667, 0.6667, 0.1698], ["Ga", 0.8333, 1.0, 0.1698], ["Ga", 0.6667, 0.1667, 0.1698], ["Ga", 0.8333, 0.5, 0.1698], ["Ga", 0.0, 0.8333, 0.1698], ["Ga", 1.0, 0.3333, 0.1698], ["N", 0.0, 0.5, 0.1837], ["N", 0.1667, 0.8333, 0.1837], ["N", 0.0, 0.0, 0.1837], ["N", 0.1667, 0.3333, 0.1837], ["N", 0.3333, 0.6667, 0.1837], ["N", 0.3333, 0.1667, 0.1837], ["N", 0.5, 0.5, 0.1837], ["N", 0.6667, 0.8333, 0.1837], ["N", 0.5, 0.0, 0.1837], ["N", 0.6667, 0.3333, 0.1837], ["N", 0.8333, 0.6667, 0.1837], ["N", 0.8333, 0.1667, 0.1837], ["Ga", 0.0, 0.5, 0.2264], ["Ga", 0.1667, 0.8333, 0.2264], ["Ga", 0.0, 0.0, 0.2264], ["Ga", 0.1667, 0.3333, 0.2264], ["Ga", 0.3333, 0.6667, 0.2264], ["Ga", 0.3333, 0.1667, 0.2264], ["Ga", 0.5, 0.5, 0.2264], ["Ga", 0.6667, 0.8333, 0.2264], ["Ga", 0.5, 0.0, 0.2264], ["Ga", 0.6667, 0.3333, 0.2264], ["Ga", 0.8333, 0.6667, 0.2264], ["Ga", 0.8333, 0.1667, 0.2264], ["N", 0.1667, 0.6667, 0.2403], ["N", 0.3333, 1.0, 0.2403], ["N", 0.1667, 0.1667, 0.2403], ["N", 0.3333, 0.5, 0.2403], ["N", 0.5, 0.8333, 0.2403], ["N", 0.5, 0.3333, 0.2403], ["N", 0.6667, 0.6667, 0.2403], ["N", 0.8333, 1.0, 0.2403], ["N", 0.6667, 0.1667, 0.2403], ["N", 0.8333, 0.5, 0.2403], ["N", 0.0, 0.8333, 0.2403], ["N", 1.0, 0.3333, 0.2403], ["H", 0.3333, 1.0, 0.2626], ["H", 0.1667, 0.1667, 0.2626], ["H", 0.3333, 0.5, 0.2626], ["H", 0.5, 0.8333, 0.2626], ["H", 0.6667, 0.6667, 0.2626], ["H", 0.6667, 0.1667, 0.2626], ["H", 0.8333, 0.5, 0.2626], ["H", 0.0, 0.8333, 0.2626], ["H", 1.0, 0.3333, 0.2626], ["O", 0.6251, 0.2964, 0.9633], ["Ti", 0.6797, 0.1841, 0.6773], ["Ti", 0.267, 0.1134, 0.7975], ["O", 0.7089, 0.7596, 0.8794], ["Ti", 0.0218, 0.1824, 0.6694], ["O", 0.2693, 0.8143, 0.702], ["O", 0.4901, 0.033, 0.7489], ["O", 0.1256, 0.4389, 0.9096], ["O", 0.8033, 0.3176, 0.9175], ["O", 0.9198, 0.2176, 0.8715], ["O", 0.6767, 0.8041, 0.6513], ["Ti", 0.4243, 0.1344, 0.7314], ["O", 0.6541, 0.7461, 0.8165], ["O", 0.2289, 0.3629, 0.8623], ["Ti", 0.0631, 0.2632, 0.7867], ["Ti", 0.6435, 0.6361, 0.94], ["Ti", 0.6395, 0.8757, 0.8731], ["O", 0.3119, 0.6368, 0.6522], ["O", 0.4199, 0.0176, 0.8631], ["Ti", 0.1217, 0.8148, 0.7252], ["O", 0.8759, 0.1091, 0.7977], ["O", 0.8323, 0.197, 0.9601], ["O", 0.8745, 0.6922, 0.8259], ["O", 0.6847, 0.1883, 0.8264], ["O", 0.636, 0.4761, 0.9169], ["Ti", 0.3468, 0.0079, 0.6709], ["O", 0.7042, 0.525, 0.6985], ["O", 0.5332, 0.9939, 0.9594], ["O", 0.6183, 0.9394, 0.9078], ["O", 0.3384, 0.8208, 0.9129], ["O", 0.7923, 0.6696, 0.96], ["Ti", 0.828, 0.7743, 0.7454], ["O", 0.0171, 0.3398, 0.8239], ["Ti", 0.35, 0.3863, 0.835], ["O", 0.7391, 0.7785, 0.7052], ["O", 0.9477, 0.7027, 0.7554], ["O", 0.463, 0.5399, 0.7026], ["O", 0.6165, 0.309, 0.8657], ["O", 0.0154, 0.0461, 0.6497], ["O", 0.0115, 0.6522, 0.6995], ["Ti", 0.2752, 0.9015, 0.8873], ["O", 0.471, 0.7765, 0.8541], ["Ti", 0.1247, 0.1107, 0.7243], ["Ti", 0.9867, 0.6223, 0.8504], ["Ti", 0.3958, 0.9117, 0.7786], ["O", 0.5113, 0.3207, 0.7398], ["O", 0.4006, 0.2397, 0.8274], ["O", 0.9884, 0.4941, 0.9607], ["Ti", 0.571, 0.4918, 0.7254], ["O", 0.0276, 0.0128, 0.959], ["O", 0.6282, 0.7866, 0.9582], ["O", 0.7086, 0.3407, 0.6508], ["Ti", 0.4724, 0.8043, 0.9334], ["O", 0.6641, 0.0295, 0.6974], ["O", 0.5366, 0.5064, 0.8469], ["Ti", 0.3073, 0.4883, 0.6761], ["O", 0.8566, 0.182, 0.6536], ["O", 0.1238, 0.9457, 0.8073], ["O", 0.7477, 0.9852, 0.843], ["O", 0.2164, 0.8347, 0.6505], ["Ti", 0.4698, 0.7229, 0.8175], ["O", 0.7521, 0.9182, 0.7509], ["Ti", 0.9946, 0.7711, 0.794], ["Ti", 0.7097, 0.6519, 0.849], ["O", 0.1468, 0.361, 0.9597], ["O", 0.0378, 0.6282, 0.8081], ["O", 0.3442, 0.5308, 0.8144], ["O", 0.1161, 0.776, 0.8679], ["O", 0.6626, 0.6169, 0.7539], ["O", 0.0023, 0.5378, 0.6518], ["O", 0.4625, 0.6404, 0.9165], ["Ti", 0.1717, 0.6645, 0.6774], ["O", 0.8747, 0.8484, 0.7836], ["O", 0.5131, 0.0347, 0.6507], ["O", 0.171, 0.3461, 0.6497], ["O", 0.2539, 0.0273, 0.7085], ["O", 0.1206, 0.4403, 0.7754], ["O", 0.5625, 0.8882, 0.7911], ["Ti", 0.158, 0.5537, 0.8079], ["O", 0.3155, 0.1212, 0.65], ["O", 0.7959, 0.6312, 0.6508], ["O", 0.8074, 0.3405, 0.6978], ["O", 0.5178, 0.1901, 0.9171], ["Ti", 0.1773, 0.0111, 0.9445], ["O", 0.1787, 0.8688, 0.9615], ["Ti", 0.2911, 0.4804, 0.931], ["O", 0.3332, 0.1723, 0.9612], ["Ti", 0.6568, 0.6535, 0.6702], ["O", 0.1515, 0.5698, 0.8488], ["O", 0.5107, 0.1549, 0.6953], ["O", 0.2186, 0.8405, 0.7598], ["Ti", 0.7473, 0.9181, 0.7929], ["O", 0.334, 0.6508, 0.959], ["Ti", 0.8382, 0.1772, 0.8349], ["Ti", 0.5154, 0.164, 0.8395], ["O", 0.4022, 0.0426, 0.803], ["O", 0.2102, 0.0014, 0.9057], ["O", 0.1897, 0.2485, 0.6976], ["Ti", 0.4793, 0.3202, 0.9347], ["O", 0.8151, 0.5943, 0.8733], ["O", 0.3419, 0.3527, 0.92], ["O", 0.0661, 0.1758, 0.7541], ["O", 0.3138, 0.7313, 0.7994], ["Ti", 0.7581, 0.9531, 0.7115], ["Ti", 0.7464, 0.4171, 0.8902], ["Ti", 0.6441, 0.1725, 0.94], ["O", 0.9389, 0.0821, 0.7044], ["Ti", 0.0735, 0.3915, 0.8677], ["O", 0.2071, 0.2499, 0.8052], ["Ti", 0.9731, 0.357, 0.9401], ["Ti", 0.8421, 0.4957, 0.6774], ["O", 0.4908, 0.5194, 0.6504], ["O", 0.1952, 0.5262, 0.6971], ["O", 0.2711, 0.1254, 0.758], ["O", 0.5054, 0.4889, 0.962], ["O", 0.011, 0.9065, 0.725], ["O", 0.9181, 0.4504, 0.8701]]}, "definitions": "The barrier for holes is the channel's valence edge less the insulator's, and that for electrons is the insulator's conduction edge less the channel's. By our own rule, the glass's valence edge passes over one filled level for every 20 anions, which in oxides usually puts it 0.2 to 0.7 eV under the highest, and with nitrogen can put it further. Its conduction edge passes over up to as many empty levels that are spread over fewer than ten atoms.", "notes_on_the_results": {"known_limit": "Against 12 measured cases on GaN and SiC, ten of this method's conduction edges were within about 0.8 eV, as often high as low. MgO's was about 3 eV too low, and that of an oxide of Al and Ti 1.5 eV too high. So a change in the barrier for electrons between insulators was no better than predicting none. "}, "run_times": ["r²SCAN and HSE06 on the channel's crystal (4 atoms): 11 s on 16 vCPUs (Intel Xeon).", "melt, quench and vibrations of the glass with PET-MAD, 6 runs (105 atoms): 1,273 to 3,228 s each on 4 vCPUs (AMD EPYC, Intel Xeon).", "r²SCAN relaxation of the glass in the DFT code, 6 runs (105 atoms): 143 to 1,404 s each on 16 vCPUs (AMD EPYC, Intel Xeon).", "levels of the glass in the DFT code, once with HSE06 and twice with dielectric-dependent PBE0, 6 runs (105 atoms): 282 to 732 s each on 16 vCPUs (AMD EPYC).", "melt and quench of the insulator on the channel with PET-MAD, 10 runs (285 atoms): 638 to 1,809 s each on 16 vCPUs (AMD EPYC, Intel Xeon).", "r²SCAN relaxation of the stack in the DFT code, 10 runs (375 atoms): 425 to 1,626 s each on 16 vCPUs (AMD EPYC, Intel Xeon)."]}